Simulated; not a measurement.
{"property": "binding energies and charge levels of a defect pair", "host": "Hf₀.₅Zr₀.₅O₂ in hafnia's polar orthorhombic form, with Hf and Zr in alternate (001) planes", "formula": "HfZrO4", "space_group": "Pc", "defect": "Sc on a site of Hf next to Ti on a site of Hf", "symbol": "Sc_Hf–Ti_Hf", "method": "The defects' values and the gaps are calculated by DFT, and not measured. The main ones are the hybrid HSE06's, with PBE0's and r²SCAN's beside them where those were obtained. The program is the DFT code, a plane-wave PAW code, at 420 eV, with one mean-value k-point in each supercell. In every functional the cell is held at r²SCAN's lattice, and the host's sites and the distances between them are r²SCAN's. At each charge r²SCAN relaxed many starts in the small cell (sites, bonds made or broken, spins and random moves), and the best of those in the main cell. HSE06 then relaxed the best few at the charges that might be stable, with further starts where a carrier might settle on one atom. PBE0, whose gap is wider, relaxed HSE06's lowest states again. Charged cells have Kumagai and Oba's correction (Phys. Rev. B 89, 195205), by our own code, with the static permittivity. Band edges are the perfect crystal's in the same functional, a hybrid's from a coarse mesh plus r²SCAN's change to a fine one, and they aren't shifted to the measured gap. As a check of the size, r²SCAN's lowest structures were relaxed again in the large cell. There is no spin–orbit coupling, dispersion term or vibrational energy. Each run's spin is collinear and fixed. Open shells with no net spin were tried only on dangling bonds in a covalent crystal, or where some moments had turned over by themselves. Holes on separate anions were mostly tried only with parallel spins, so their net spin is undecided.", "known_error": "Against 60 measured levels of pairs, most of them in Si and none a deep one in an oxide, this method's HSE06 missed by 0.09 eV on average and by at most 0.42, so close levels or spins may be in the wrong order, and 14 of the 60 came out metastable or at or beyond a band's edge. Against 18 measured binding energies HSE06 missed by 0.21 eV on average and by at most 0.74, nearly always binding too strongly. Other functionals' values weren't checked against measurements. Levels in wide-gap oxides and nitrides are probably less sure, since they move with the share of exact exchange. The large cell moved about 95% of r²SCAN's levels and bindings by 0.09 eV or less, though it tends to move a layered host's further. Searching 61 defects again, with three times the random moves, found a lower state in HSE06 for 5 of them, by 0.2 to 0.5 eV, and at 7 of 183 stable charges.", "definitions": "The two parts are nearest neighbours of their kinds of site, and an interstitial lies beside its partner or on an atom beside it. A binding energy is the separate parts' energy less the pair's, so it's positive where they attract. At a fixed charge the parts share it in the cheapest way that their counted states allow, which may leave a hole (h⁺) or an electron (e⁻) to the crystal. At a given Fermi level each has its own stable charge, and electrons come and go at that level. A neutral defect is the lowest of its neutral state and its charged ones with their carriers given to the crystal, at the band's edge or self-trapped. Each charge has the lowest sites, shape and spin that were found for it, so a level may join states on unlike sites. Levels are thermodynamic. Stable charges, structures and unlabelled values are HSE06's. A level at or just beyond an edge is of a localised state, and may lie inside the real gap, above all where HSE06's is too narrow. Another functional's values are for the same charges, from its own valence band, and may lie outside its own gap. They're left out where no such state was obtained in it, or its lowest isn't counted. A state isn't counted if a carrier has over 30% of its weight spread on the far half of the atoms, so shallow, hydrogen-like levels are missing, and such a donor or acceptor shows as charged across the gap. Nor is one in which the host breaks down at an extreme charge, by joining its anions with more holes than the parts bring or by further atoms leaving their sites, though most that have a milder charge's shape do count, as do most pairs with v_O at +2. Such states weren't searched in full. A state's energy is its cell's less the perfect cell's, with its electrons exchanged at the valence band's top and no reservoir for its atoms. Its nearest atoms are in Å from its middle. An atom's moment is the spin in its share of the cell, which can be a neighbour's dangling bond's. A small v is a vacancy.", "notes_with_values_in_HSE06_unless_they_name_another_method": ["At charges of +5 and above the search is much less sure in this polar host. In HSE06, like defects in polar HfO₂ and Hf₀.₅Zr₀.₅O₂ differed there by up to 2 eV.", "Some of these results are doubtful; see the notes after them."], "band_gap_eV": {"HSE06": 5.58, "PBE0": 6.35, "r2SCAN": 4.47}, "binding_energies": {"at_fixed_charge": [{"reaction": "Sc_Hf(+1) + Ti_Hf(+1) → Sc_Hf–Ti_Hf(+2)", "binding_eV": {"HSE06": 0.02, "PBE0": 0.03, "r2SCAN": -0.03, "r2SCAN_in_the_large_cell": -0.04}}, {"reaction": "Sc_Hf(0) + Ti_Hf(+1) → Sc_Hf–Ti_Hf(+1)", "doubt": "Undecided, since in HSE06 it would move by +0.4 eV with the rearranged states that aren't counted.", "binding_eV": {"HSE06": 0.09, "PBE0": 0.1, "r2SCAN": 0.05, "r2SCAN_in_the_large_cell": 0.06}}, {"reaction": "Sc_Hf(0) + Ti_Hf(0) → Sc_Hf–Ti_Hf(0)", "binding_eV": {"HSE06": 0.14, "PBE0": 0.14, "r2SCAN": 0.12, "r2SCAN_in_the_large_cell": 0.13}}, {"reaction": "Sc_Hf(-1) + Ti_Hf(0) → Sc_Hf–Ti_Hf(-1)", "binding_eV": {"HSE06": 0.08, "PBE0": 0.08, "r2SCAN": 0.07, "r2SCAN_in_the_large_cell": 0.07}}, {"reaction": "Sc_Hf(-1) + Ti_Hf(-1) → Sc_Hf–Ti_Hf(-2)", "binding_eV": {"HSE06": -0.12, "PBE0": -0.12, "r2SCAN": -0.12, "r2SCAN_in_the_large_cell": -0.14}}, {"reaction": "Sc_Hf(-1) + Ti_Hf(-2) → Sc_Hf–Ti_Hf(-3)", "binding_eV": {"HSE06": -0.26, "PBE0": -0.26, "r2SCAN": -0.24, "r2SCAN_in_the_large_cell": -0.28}}], "by_fermi_level_in_HSE06": [{"fermi_level": "the host's own trapped hole's", "reaction": "Sc_Hf(+1) + Ti_Hf(+2) + e⁻ → Sc_Hf–Ti_Hf(+2)", "doubt": "Undecided, since in HSE06 it would move by -0.8 eV with the rearranged states that aren't counted.", "binding_eV": {"HSE06": -0.06}}, {"fermi_level": "mid-gap", "reaction": "Sc_Hf(-1) + Ti_Hf(0) → Sc_Hf–Ti_Hf(-1)", "binding_eV": {"HSE06": 0.08}}, {"fermi_level": "the conduction band's bottom", "reaction": "Sc_Hf(-1) + Ti_Hf(-2) → Sc_Hf–Ti_Hf(-3)", "binding_eV": {"HSE06": -0.26}}], "between_neutral_defects_in_HSE06": {"binding_eV": {"HSE06": 0.14}, "with_their_carriers_in_the_crystal": []}}, "stable_charges_in_HSE06": [2, 1, 0, -1, -2, -3], "charge_transition_levels": [{"transition": "(+2/+1)", "above_valence_band_eV": {"HSE06": 0.43, "PBE0": 0.81, "r2SCAN": -0.21, "r2SCAN_in_the_large_cell": -0.22}, "below_conduction_band_in_HSE06_eV": 5.16}, {"transition": "(+1/0)", "above_valence_band_eV": {"HSE06": 0.49, "PBE0": 0.87, "r2SCAN": -0.13, "r2SCAN_in_the_large_cell": -0.13}, "below_conduction_band_in_HSE06_eV": 5.09}, {"transition": "(0/-1)", "above_valence_band_eV": {"HSE06": 0.77, "PBE0": 1.16, "r2SCAN": 0.14, "r2SCAN_in_the_large_cell": 0.15}, "below_conduction_band_in_HSE06_eV": 4.81}, {"transition": "(-1/-2)", "above_valence_band_eV": {"HSE06": 3.9, "PBE0": 4.28, "r2SCAN": 3.49, "r2SCAN_in_the_large_cell": 3.5}, "below_conduction_band_in_HSE06_eV": 1.69}, {"transition": "(-2/-3)", "above_valence_band_eV": {"HSE06": 5.22, "PBE0": 5.62, "r2SCAN": 4.36, "r2SCAN_in_the_large_cell": 4.37}, "below_conduction_band_in_HSE06_eV": 0.36}], "parts_alone": {"Sc_Hf": {"stable_charges_in_HSE06": [1, 0, -1], "charge_transition_levels": [{"transition": "(+1/0)", "above_valence_band_eV": {"HSE06": 0.5, "PBE0": 0.88, "r2SCAN": -0.13, "r2SCAN_in_the_large_cell": -0.12}, "below_conduction_band_in_HSE06_eV": 5.09}, {"transition": "(0/-1)", "above_valence_band_eV": {"HSE06": 0.72, "PBE0": 1.1, "r2SCAN": 0.09, "r2SCAN_in_the_large_cell": 0.09}, "below_conduction_band_in_HSE06_eV": 4.87}]}, "Ti_Hf": {"stable_charges_in_HSE06": [2, 1, 0, -1, -2], "charge_transition_levels": [{"transition": "(+2/+1)", "above_valence_band_eV": {"HSE06": 0.42, "PBE0": 0.81, "r2SCAN": -0.24, "r2SCAN_in_the_large_cell": -0.24}, "below_conduction_band_in_HSE06_eV": 5.16}, {"transition": "(+1/0)", "above_valence_band_eV": {"HSE06": 0.53, "PBE0": 0.91, "r2SCAN": -0.06, "r2SCAN_in_the_large_cell": -0.06}, "below_conduction_band_in_HSE06_eV": 5.05}, {"transition": "(0/-1)", "above_valence_band_eV": {"HSE06": 3.7, "PBE0": 4.08, "r2SCAN": 3.3, "r2SCAN_in_the_large_cell": 3.29}, "below_conduction_band_in_HSE06_eV": 1.88}, {"transition": "(-1/-2)", "above_valence_band_eV": {"HSE06": 5.09, "PBE0": 5.48, "r2SCAN": 4.23, "r2SCAN_in_the_large_cell": 4.23}, "below_conduction_band_in_HSE06_eV": 0.5}]}}, "states": [{"method": "HSE06", "charge": 2, "stable_for_fermi_levels_eV": [0.0, 0.43], "net_spin_μB": 3, "structure": "One Ti lies on a 7-fold site of Hf, with 7 O at 1.90 to 2.22 Å. One Sc lies on a 7-fold site of Hf, with 7 O at 2.11 to 2.37 Å. Those two atoms are 3.37 Å apart. Its largest moments, in μB, are 0.85 on O, 0.82 on O, 0.55 on O and 0.47 on O.", "energy_eV": {"HSE06": 26811.983}, "of_which_Kumagai_Oba_correction_eV": -0.331, "nearest_atoms": ["Ti -1.34 1.01 -0.07", "Sc 1.34 -1.01 0.07", "O -0.37 -0.08 -1.28", "O -2.03 2.68 -0.75", "O -2.64 0.29 1.20", "O 0.18 2.27 -0.64", "O -0.13 -0.05 1.23", "O 2.31 0.31 -1.27", "O 1.80 -2.11 1.84", "O 2.54 0.26 1.29", "O -2.92 0.21 -1.27", "O 2.95 -2.15 -0.77", "O 0.34 -2.72 -0.77", "O -0.88 2.25 1.72"], "next_state_found": {"method": "HSE06", "higher_by_eV": {"HSE06": 0.01}, "net_spin_μB": 1, "structure": "One Ti lies on a 7-fold site of Hf, with 7 O at 1.90 to 2.24 Å. One Sc lies on a 7-fold site of Hf, with 7 O at 2.11 to 2.37 Å. Those two atoms are 3.36 Å apart. Its largest moments, in μB, are 0.86 on O, 0.82 on O, -0.56 on O and -0.40 on O. With opposed moments it may be a broken-symmetry stand-in, in which case the true spin state and the gaps to other spins may differ."}}, {"method": "HSE06", "charge": 1, "stable_for_fermi_levels_eV": [0.43, 0.49], "net_spin_μB": 2, "structure": "One Sc lies on a 7-fold site of Hf, with 7 O at 2.08 to 2.25 Å. One Ti lies on a 7-fold site of Hf, with 7 O at 1.84 to 2.29 Å. Those two atoms are 3.98 Å apart. Its largest moments, in μB, are 0.82 on O, 0.79 on O and 0.17 on O.", "energy_eV": {"HSE06": 26812.41}, "of_which_Kumagai_Oba_correction_eV": -0.211, "nearest_atoms": ["Sc 1.35 1.46 -0.06", "Ti -1.35 -1.46 0.06", "O -2.02 0.09 -0.70", "O -2.65 -2.35 1.20", "O -0.36 -2.65 -1.22", "O -0.79 -0.46 1.75", "O 2.40 2.74 -1.31", "O -0.05 2.28 1.28", "O 2.95 0.25 -0.78", "O 0.33 -0.33 -0.71", "O 2.58 2.66 1.26", "O -0.11 -2.80 1.25", "O -0.28 2.32 -1.30", "O 1.85 0.25 1.77", "O -2.94 -2.43 -1.28"], "next_state_found": {"method": "HSE06", "higher_by_eV": {"HSE06": 0.04}, "net_spin_μB": 2, "structure": "One Ti lies on a 7-fold site of Hf, with 7 O at 1.91 to 2.36 Å. One Sc lies on a 7-fold site of Hf, with 7 O at 2.09 to 2.38 Å. Those two atoms are 3.39 Å apart. Its largest moments, in μB, are 0.81 on O, 0.55 on O and 0.43 on O."}}, {"method": "HSE06", "charge": 0, "stable_for_fermi_levels_eV": [0.49, 0.77], "net_spin_μB": 1, "structure": "One Sc lies on a 7-fold site of Hf, with 7 O at 2.10 to 2.32 Å. One Ti lies on a 7-fold site of Hf, with 7 O at 1.85 to 2.34 Å. Those two atoms are 3.94 Å apart. Its largest moments, in μB, are 0.79 on O and 0.16 on O.", "energy_eV": {"HSE06": 26812.899}, "of_which_Kumagai_Oba_correction_eV": 0, "nearest_atoms": ["Sc 1.35 1.43 -0.01", "Ti -1.35 -1.43 0.01", "O -2.04 0.11 -0.76", "O -2.66 -2.34 1.13", "O -0.85 -0.42 1.69", "O -0.38 -2.63 -1.29", "O -0.10 2.33 1.21", "O 2.39 2.74 -1.35", "O 2.56 2.71 1.21", "O 1.83 0.32 1.76", "O 2.97 0.27 -0.84", "O -0.08 -2.72 1.19", "O 0.32 -0.32 -0.76", "O -0.30 2.34 -1.36", "O -2.98 -2.42 -1.35"], "next_state_found": {"method": "HSE06", "higher_by_eV": {"HSE06": 0.08}, "net_spin_μB": 1, "structure": "One Sc lies on a 7-fold site of Hf, with 7 O at 2.08 to 2.33 Å. One Ti lies on a 7-fold site of Hf, with 7 O at 1.82 to 2.55 Å. Those two atoms are 3.77 Å apart. Its largest moments, in μB, are 0.83 on O."}}, {"method": "HSE06", "charge": -1, "stable_for_fermi_levels_eV": [0.77, 3.9], "net_spin_μB": 0, "structure": "One Sc lies on a 7-fold site of Hf, with 7 O at 2.05 to 2.37 Å. One Ti lies on a 7-fold site of Hf, with 7 O at 1.81 to 2.54 Å. Those two atoms are 3.73 Å apart.", "energy_eV": {"HSE06": 26813.672}, "of_which_Kumagai_Oba_correction_eV": 0.338, "nearest_atoms": ["Sc -1.36 -1.28 0.01", "Ti 1.36 1.28 -0.01", "O 0.47 -0.10 -0.76", "O 1.81 0.38 1.67", "O 3.03 0.39 -0.73", "O -2.26 0.37 -0.79", "O 2.24 2.65 -1.26", "O -0.02 2.33 1.12", "O -2.74 -2.32 1.22", "O -0.82 -0.32 1.83", "O -0.28 -2.60 -1.31", "O -0.08 -2.68 1.24", "O 2.57 2.73 1.23", "O -2.98 -2.36 -1.34", "O -0.40 2.48 -1.39"], "next_state_found": {"method": "HSE06", "higher_by_eV": {"HSE06": 0.06}, "net_spin_μB": 0, "structure": "One Ti lies on a 7-fold site of Hf, with 7 O at 1.87 to 2.59 Å. One Sc lies on a 7-fold site of Hf, with 7 O at 2.06 to 2.49 Å. Those two atoms are 3.55 Å apart."}}, {"method": "HSE06", "charge": -2, "stable_for_fermi_levels_eV": [3.9, 5.22], "net_spin_μB": 1, "structure": "One Sc lies on a 7-fold site of Hf, with 7 O at 2.04 to 2.35 Å. One Ti lies on a 7-fold site of Hf, with 7 O at 2.02 to 2.47 Å. Those two atoms are 3.65 Å apart. Its largest moments, in μB, are 0.90 on Ti.", "energy_eV": {"HSE06": 26817.569}, "of_which_Kumagai_Oba_correction_eV": 0.796, "nearest_atoms": ["Sc 1.27 -1.31 -0.03", "Ti -1.27 1.31 0.03", "O -0.84 0.38 1.77", "O 0.34 0.32 -0.83", "O -2.28 -0.30 -0.78", "O -0.13 -2.34 1.22", "O 1.81 -0.32 1.80", "O -0.32 2.72 -1.29", "O -2.75 2.34 1.21", "O 3.02 -0.29 -0.81", "O 2.34 -2.72 -1.32", "O -0.10 2.74 1.25", "O 2.53 -2.71 1.23", "O -0.35 -2.39 -1.34", "O -3.00 2.42 -1.35"], "next_state_found": {"method": "HSE06", "higher_by_eV": {"HSE06": 0.04}, "net_spin_μB": 1, "structure": "One Sc lies on a 7-fold site of Hf, with 7 O at 2.07 to 2.34 Å. One Ti lies on a 7-fold site of Hf, with 7 O at 2.03 to 2.48 Å. Those two atoms are 3.47 Å apart. Its largest moments, in μB, are 0.90 on Ti."}}, {"method": "HSE06", "charge": -3, "stable_for_fermi_levels_eV": [5.22, 5.58], "net_spin_μB": 2, "structure": "One Sc lies on a 7-fold site of Hf, with 7 O at 2.01 to 2.37 Å. One Ti lies on a 7-fold site of Hf, with 7 O at 2.15 to 2.42 Å. Those two atoms are 3.72 Å apart. Its largest moments, in μB, are 1.62 on Ti.", "energy_eV": {"HSE06": 26822.792}, "of_which_Kumagai_Oba_correction_eV": 1.411, "nearest_atoms": ["Sc 1.29 -1.34 -0.02", "Ti -1.29 1.34 0.02", "O 0.39 0.23 -0.88", "O -0.11 -2.37 1.23", "O 1.85 -0.34 1.80", "O -2.29 -0.39 -0.78", "O 3.07 -0.34 -0.78", "O -0.79 0.33 1.89", "O -2.80 2.34 1.26", "O 2.37 -2.75 -1.31", "O -0.20 2.79 -1.31", "O -0.08 2.77 1.29", "O 2.55 -2.75 1.25", "O -0.34 -2.45 -1.34", "O -2.99 2.41 -1.35"], "next_state_found": {"method": "HSE06", "higher_by_eV": {"HSE06": 0.08}, "net_spin_μB": 2, "structure": "One Ti lies on a 7-fold site of Hf, with 7 O at 2.16 to 2.37 Å. One Sc lies on a 7-fold site of Hf, with 7 O at 2.09 to 2.39 Å. Those two atoms are 3.50 Å apart. Its largest moments, in μB, are 1.62 on Ti."}}, {"method": "HSE06", "charge": -4, "stable_for_fermi_levels_eV": null, "net_spin_μB": 1, "structure": "One Sc lies on a 7-fold site of Hf, with 7 O at 2.06 to 2.42 Å. One Ti lies 0.38 Å from a 7-fold site of Hf, with 6 O at 2.07 to 2.35 Å. Those two atoms are 3.85 Å apart. Of the host's other atoms, these have drawn together: O–Zr from 3.23 to 2.43 Å. Its largest moments, in μB, are 1.23 on Ti.", "energy_eV": {"HSE06": 26828.782}, "of_which_Kumagai_Oba_correction_eV": 2.075}, {"method": "HSE06", "charge": -5, "stable_for_fermi_levels_eV": null, "net_spin_μB": 2, "structure": "One Sc lies on a 7-fold site of Hf, with 7 O at 2.06 to 2.42 Å. One Ti lies 0.57 Å from a 7-fold site of Hf, with 6 O at 2.14 to 2.46 Å and 1 Zr at 2.90 Å. Those two atoms are 3.85 Å apart. Of the host's other atoms, these have drawn together: O–Zr from 3.23 to 2.41 Å and O–Hf from 3.45 to 2.86 Å. Its largest moments, in μB, are 1.45 on Ti.", "energy_eV": {"HSE06": 26834.618}, "of_which_Kumagai_Oba_correction_eV": 2.89}, {"method": "HSE06", "charge": -6, "stable_for_fermi_levels_eV": null, "net_spin_μB": 1, "structure": "One Sc lies 0.30 Å from a 7-fold site of Hf, with 7 O at 2.09 to 2.71 Å. One Ti lies 0.58 Å from a 7-fold site of Hf, with 6 O at 2.11 to 2.61 Å and 1 Hf at 2.94 Å. Those two atoms are 3.41 Å apart. Of the host's other atoms, these have drawn together: O–Zr from 3.23 to 2.37 Å, Zr–O from 3.23 to 2.42 Å and O–Hf from 3.45 to 2.68 Å. Its largest moments, in μB, are 1.02 on Ti.", "energy_eV": {"HSE06": 26840.227}, "of_which_Kumagai_Oba_correction_eV": 3.757}, {"method": "HSE06", "charge": -7, "stable_for_fermi_levels_eV": null, "net_spin_μB": 0, "structure": "One Sc lies 0.43 Å from a 7-fold site of Hf, with 6 O at 2.09 to 2.36 Å. One Ti lies 0.69 Å from a 7-fold site of Hf, with 5 O at 2.09 to 2.46 Å, 1 Hf at 2.82 Å and 1 Zr at 2.92 Å. Those two atoms are 3.23 Å apart. Of the host's other atoms, these have drawn together: Zr–O from 3.53 to 2.86 Å, O–Zr from 3.23 to 2.38 Å, Zr–O from 3.23 to 2.42 Å and O–Hf from 3.45 to 2.60 Å.", "energy_eV": {"HSE06": 26846.675}, "of_which_Kumagai_Oba_correction_eV": 4.784}], "search": {"charges_tried": [-7, -6, -5, -4, -3, -2, -1, 0, 1, 2], "r2SCAN_relaxations_in_the_small_cell": 505, "r2SCAN_relaxations_in_the_main_cell": 77, "HSE06_relaxations": 48}, "host_crystal": {"lattice": "relaxed in r²SCAN", "primitive_cell_Å": ["0.0000 5.0513 0.0000", "-0.0078 0.0000 5.0786", "5.2656 0.0000 -0.0080"], "atoms_Å": ["Hf 0.1747 1.1744 0.0010", "Zr 5.1052 3.8692 2.5347", "Zr 2.4724 1.1821 2.5387", "Hf 2.8075 3.8769 -0.0031", "O 0.6838 2.1651 1.8207", "O 4.5383 2.8609 4.3656", "O 1.9054 2.1904 4.3696", "O 3.3166 2.8862 1.8166", "O 1.2180 4.8622 3.8199", "O 4.0558 0.1906 1.2611", "O 1.4230 4.8608 1.2651", "O 3.8508 0.1891 3.8159"], "static_permittivity_in_r2SCAN_xx_yy_zz": [20.5, 25.8, 24.5], "supercells": {"small": {"atoms": 96, "nearest_image_Å": 10.5}, "main": {"atoms": 144, "nearest_image_Å": 12.5, "matrix": [[-2, 1, -1], [1, -2, -1], [-1, -2, 1]], "k_point": [0.188, 0.187, -0.25]}, "large": {"atoms": 312, "nearest_image_Å": 16}}}, "notes_on_the_results": {"notes_with_values_in_HSE06_unless_they_name_another_method": ["Sc_Hf–Ti_Hf(+2) has another spin within 0.1 eV, so its spin is undecided.", "Sc_Hf–Ti_Hf(+1) has a state in which atoms of the host have joined or left their sites to take the further holes, which isn't counted. It would lie under the less positive charges for a Fermi level below 1.23 eV. The state that is given lies 1.20 eV above it.", "Sc_Hf–Ti_Hf(+2) has a state in which atoms of the host have joined or left their sites to take the further holes, which isn't counted. It would lie under the less positive charges for a Fermi level below 0.95 eV. The state that is given lies 1.15 eV above it.", "As the cell gives it, Sc_Hf would also take the charge -5 within 0.5 eV of the conduction band. That isn't counted, as those electrons may be the host's own, and so may those of any level as near to that band.", "Sc_Hf(+1) has a state in which atoms of the host have joined or left their sites to take the further holes, which isn't counted. It would lie under the less positive charges for a Fermi level below 1.05 eV. The state that is given lies 0.88 eV above it.", "Sc_Hf(+2) has a state in which atoms of the host have joined or left their sites to take the further holes, which isn't counted. It would lie under the less positive charges for a Fermi level below 0.81 eV.", "Ti_Hf(+2) has a state in which atoms of the host have joined or left their sites to take the further holes, which isn't counted. It would lie under the less positive charges for a Fermi level below 1.00 eV. The state that is given lies 1.04 eV above it.", "Ti_Hf(+3) has a state in which atoms of the host have joined or left their sites to take the further holes, which isn't counted. It would lie under the less positive charges for a Fermi level below 0.73 eV.", "In HSE06 the host traps a hole by itself, 0.34 eV from the band's edge, so a further one that a defect holds no more than 0.05 eV deeper isn't counted."]}, "run_times": ["search of many r²SCAN relaxations, four at a time, in the small cell, 12 runs (96 atoms): 1,456 to 4,695 s each on 16 vCPUs (AMD EPYC).", "r²SCAN relaxation, in the main cell, 78 runs: 52 to 712 s each on 8 vCPUs (AMD EPYC, Intel Xeon).", "HSE06 band edges, in the primitive cell (12 atoms): 27 s on 32 vCPUs (AMD EPYC).", "r²SCAN band edges, in the primitive cell, 2 runs (12 atoms): 9 to 48 s each on 32 vCPUs (AMD EPYC).", "HSE06 relaxation, in the main cell, 49 runs: 7 to 43 s each on one H100.", "r²SCAN relaxation, in the large cell: 78 s on 32 vCPUs (AMD EPYC).", "r²SCAN relaxation, in the large cell, 6 runs: 6 to 14 s each on one H100.", "PBE0 relaxation, in the main cell, 7 runs: 6 to 15 s each on one H100.", "PBE0 band edges, in the primitive cell (12 atoms): 24 s on 32 vCPUs (AMD EPYC)."]}